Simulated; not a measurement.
{"film": "amorphous In–Ga oxide (In:Ga = 3:1)", "defect": "one added H", "method": "Plane-wave PAW DFT in VASP 6.6.1, with the potentials In_d, Ga_d_GW, Zn, O and H, at 450 eV, in a periodic amorphous cell of about 72 metal atoms, made self-consistent at the one k-point (¼, ¼, ¼). Each run begins with a rough one in PBEsol, which in a charged cell gives a BRMIX warning, as it starts from neutral atoms. Every run is a single point at a structure that r²SCAN relaxed in our DFT code, in a cell that a learned potential had quenched. A defect's structure is a minimum from a search about one site. It needn't be the lowest there, nor its charge the stable one. The cell has one defect for about 100 O, and a uniform background cancels any charge. Its O are matched to the perfect film's by the least movement, which also names any vacant site, and a distance from the defect is from the nearest of that site and its H. r²SCAN and LAK are meta-GGAs, and HSE06 is a screened hybrid. A quadrupole coupling, as NMR sees it, is C_Q = eQV_zz/h, where V_zz is the largest principal value in size of the electric field gradient at the nucleus, with the atoms at rest and no spin. η is that tensor's asymmetry, from 0 to 1, and near 1 the sign of C_Q means little. Q is 2.85783 for ²H, −25.58 for ¹⁷O, 772 for ¹¹⁵In, 107 for ⁷¹Ga and 122 for ⁶⁷Zn, in mb (Pyykkö, Mol. Phys. 116, 1328, 2018), the last good to 8%. The cores are frozen, so their polarisation is left out. The atoms described are any H, any hydroxyl's O, the nearest metal to any H on metal and, where electrons are trapped, the nearby metal or pair of metals whose spheres gain most s electrons in r²SCAN. Beside an H, those must also match the metals that hold the electrons in our DFT code. If that leaves no O or no metal, the most changed one is added, which is that within 4 Å whose 1s level the defect moves most, up or down. In, Ga and Zn count as bonded to O within 2.65, 2.35 and 2.5 Å, and to H within 2.45, 2.2 and 2.25, and H to O within 1.3.", "film's_making": "The film is modelled by 8 cubic, periodic and stoichiometric cells of 180 atoms, with no surface and no hydrogen of their own. A learned potential cooled each from a melt, at 10 K/ps from 1,900 to 700 K, at no pressure. r²SCAN relaxed the cells to zero pressure, though a cube keeps a shear stress of about 1 GPa, and aged them: it put a vacancy (neutral, and +2) or a proton at each O, or a hydride beside each metal atom, relaxed, undid that and relaxed again, and kept any form that was over 0.04 eV lower with no O–O or metal–metal bond. A wider search can still find lower ones. A sputtered or ALD film isn't made so, and its structure may differ.", "known_errors": "Against PySCF's r²SCAN with all electrons in 11 small molecules, the gradients at In, Ga and Zn were on average 10 to 12% too small with the usual potentials, and 2 to 4% with semicore ones, which free the next s and p shells. With either they were about 4% too small at O, and 3% too large at H. In four cells of amorphous InGaZnO₄, semicore potentials raised In's by 10%, Ga's by 9% and Zn's by 4%. No value here is corrected for that. In five defects' cells with the usual potentials, a cutoff of 600 eV or four k-points moved an element's in r²SCAN by under 1% on average. No larger cell was tried, and no second code has repeated a film.", "lab_check": "Against seven measured couplings of Zn, Ga and O in crystalline oxides and hydroxides, r²SCAN's median miss was 20%, which misses our bar of 15%, LAK's 20% and HSE06's 18%. r²SCAN's were 20 to 26% too small at three Ga, 43% at the one Zn, and up to 17% too large at three O. With semicore potentials, which we tried afterwards, its median miss was 18%. We found none at In or H, or in a film.", "series": "Quadrupole couplings: added H atoms in amorphous In–Ga oxide (In:Ga = 3:1)", "cell": {"name": "cell 7, site 99", "atoms_with_no_defect": "In54 Ga18 O108", "side_Å": 13.26, "film's_density_g/cm³": 6.51}, "charge": "+1", "hydrogen_is": "a hydroxyl", "atoms_within_4_Å_of_the_defect_or_described_below,_by_their_numbers_in_this_cell,_xyz_in_Å": "H 180: 0.00 0.00 0.00; O 99: 0.25 -0.49 -0.80; O 100: 2.00 -0.76 1.43; O 136: -1.00 2.35 0.31; In 42: 2.31 -1.23 -0.58; In 36: -1.37 -1.74 -1.57; In 12: 0.69 1.03 -2.51; O 155: -0.93 -1.73 2.04; Ga 63: 0.85 -2.02 2.20; O 176: -1.32 0.04 -2.88; O 82: 2.68 0.40 -1.79; O 80: -3.00 -1.38 -0.32; O 102: 0.81 1.35 3.01; O 167: 1.32 2.79 -1.43; In 53: -1.03 2.26 2.43; O 151: -0.94 -3.48 -0.38; Ga 60: 0.36 3.71 -0.12; O 72: -2.73 0.86 2.54; In 43: 2.99 0.84 2.36", "nuclei": [{"nucleus": "²H of atom 180", "is": "a hydroxyl's H", "neighbours_(and_how_many_O_each_metal_has)": "nearest O at 0.971 and 2.57 Å; its O has In at 2.18 Å (6 O), In at 2.20 Å (5 O), In at 2.33 Å (6 O)", "C_Q_MHz": {"r²SCAN": 0.286, "LAK": 0.286, "HSE06": 0.287}, "η": {"r²SCAN": 0.03, "LAK": 0.02, "HSE06": 0.03}}, {"nucleus": "¹⁷O of atom 99", "is": "a hydroxyl's O", "neighbours_(and_how_many_O_each_metal_has)": "In at 2.18 Å (6 O), In at 2.20 Å (5 O), In at 2.33 Å (6 O); H at 0.971 Å", "from_the_defect_Å": 0.97, "in_the_perfect_film": "In at 2.05 Å (5 O), In at 2.06 Å (5 O), In at 2.10 Å (6 O)", "moved_from_there_Å": 0.29, "in_the_perfect_film_in_r²SCAN": {"C_Q_MHz": 4.47, "η": 0.17}, "C_Q_MHz": {"r²SCAN": -6.27, "LAK": -6.54, "HSE06": -6.21}, "η": {"r²SCAN": 0.16, "LAK": 0.15, "HSE06": 0.17}}, {"nucleus": "¹¹⁵In of atom 12", "is": "the most changed metal within 4 Å", "neighbours": "O at 2.16, 2.17, 2.20, 2.27, 2.33 and 2.33 Å; nearest metal In at 3.31 Å", "from_the_defect_Å": 2.8, "in_the_perfect_film": "O at 2.10, 2.18, 2.19, 2.29, 2.36 and 2.36 Å; nearest metal In at 3.25 Å", "moved_from_there_Å": 0.06, "in_the_perfect_film_in_r²SCAN": {"C_Q_MHz": -244, "η": 0.83}, "C_Q_MHz": {"r²SCAN": 160, "LAK": 158, "HSE06": 168}, "η": {"r²SCAN": 0.5, "LAK": 0.51, "HSE06": 0.49}}], "other_atoms_within_4_Å": {"columns": "the atom (and its neighbours), its distance from the defect in Å, C_Q in MHz in the perfect film in r²SCAN, the same here in r²SCAN, LAK and HSE06, and η here in r²SCAN", "rows": ["O 100 (In2Ga) 2.57 6.45 6.22 5.74 6.48 0.32", "O 136 (In2Ga) 2.57 4.57 3.88 3.59 4.00 0.08", "In 42 (5 O) 2.68 -267 122 120 128 0.87", "In 36 (6 O, was 5 O) 2.72 -160 179 180 188 0.70", "O 155 (In2Ga) 2.83 4.53 4.10 3.71 4.36 0.64", "Ga 63 (4 O) 3.10 -11.8 -9.3 -9.4 -9.7 0.87", "O 176 (In4) 3.17 -2.76 3.10 2.97 3.20 0.95", "O 82 (In3, was In4) 3.25 2.86 4.09 3.81 4.30 0.21", "O 80 (In3Ga) 3.32 2.74 2.80 2.62 2.91 0.52", "O 102 (In2Ga) 3.39 5.36 5.38 5.05 5.64 0.33", "O 167 (In3Ga) 3.40 2.47 2.68 2.52 2.81 0.64", "In 53 (5 O) 3.48 160 -173 -172 -182 0.82", "O 151 (In2Ga) 3.62 4.54 4.62 4.35 4.83 0.77", "Ga 60 (5 O) 3.72 19.5 19.3 19.4 20.0 0.66", "O 72 (In4) 3.83 3.38 3.24 3.06 3.40 0.77", "In 43 (6 O) 3.90 -230 -211 -211 -223 0.50"]}, "run_times": ["r²SCAN ground state, with core levels and field gradients, in VASP, 2 runs (180 to 181 atoms): 654 to 939 s each on 16 vCPUs (AMD EPYC, Intel Xeon).", "LAK ground state, with core levels and field gradients, in VASP (181 atoms): 997 s on 16 vCPUs (AMD EPYC).", "HSE06 ground state, with core levels and field gradients, in VASP (181 atoms): 2,554 s on 16 vCPUs (AMD EPYC)."]}